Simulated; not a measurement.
{"formula": "Rb2SrPuO4", "space_group": "P2/m", "property": "magnetic ordering temperature, exchange couplings and magnons", "method": {"name": "r²SCAN+U (U = 1 eV on Pu) fit to collinear orders' energies, with a classical Monte Carlo", "program": "The DFT code and UppASD 6.0.2", "known_error": "Our tests had too few crystals with such spins to give its error."}, "notes": ["These values belong to the calculated collinear order, which may well not be the real one, and another order would have others.", "The couplings are from the energies of collinear orders, with the relaxed crystal held. 16 runs were made, in cells of up to 32 atoms. The k-meshes have 18 to 48 points.", "The Curie–Weiss temperature is much rougher than an ordering temperature, and can have the wrong sign where couplings compete.", "With the same couplings, quantum spins S would have mean-field and Curie–Weiss temperatures (S + 1)/S times as large as these classical ones.", "With a U the couplings and magnons may still be too strong. Classical spins order too low, which can hide that in the temperature.", "The remaining notes are on the crystal's structure and ground state.", "With spin–orbit coupling a gap in r²SCAN+U is usually too narrow, so it needn't be nearer the real one than the gap without.", "r²SCAN+U can choose the wrong magnetic order, or give one to a crystal that really has none."], "caution": "Some of these results are doubtful; see the notes after them.", "values": {"neel_temperature_K": null}, "structure": {"cell": {"a": 6.3, "b": 3.632, "c": 6.838, "beta": 108.2}, "sites": [["Rb", "1a", 0, 0, 0], ["Rb", "1e", 0.5, 0.5, 0], ["Sr", "1f", 0, 0.5, 0.5], ["Pu", "1g", 0.5, 0, 0.5], ["O", "2m", 0.2668, 0, 0.6781], ["O", "2n", 0.2946, 0.5, 0.318]], "relaxed_in": "r²SCAN+U (U = 1 eV on Pu)", "starting_structure": "a calculated one from the Alexandria database"}, "ground_state": {"method": "r²SCAN+U", "program": "dft", "energy_above_hull_meV_per_atom": 0, "magnetic_order": "antiferromagnetic"}, "notes_on_the_results": {"notes": ["Because of the f moments of Pu, none of the figures below is given as a value.", "They are fitted to E = −Σ J e·e over pairs of unit vectors, so a positive J favours parallel spins. There are 5 couplings, out to 7.3 Å, which take in those of longer bonds. The fit misses the energies by 0.00 meV per spin, where those energies span 5.0 meV per spin. The spins are Pu 4.0 μB, by the orders' net moments. Spin–orbit coupling is left out, and the functional describes the f moments of Pu badly, so what follows may be far from the truth.", "The chief couplings in meV, each with the first atom's number of such neighbours and how their spins lie: Pu–Pu −2.46 (2 at 3.63 Å, opposed), −0.05 (2 at 6.30 Å, opposed), −0.01 (2 at 6.84 Å, parallel), +0.09 (2 at 7.27 Å, parallel), +0.03 (4 at 7.27 Å, parallel).", "All of one atom's couplings add up to: Pu +5.29 meV. In such a sum each counts as positive where it favours this order. In the model, parallel spins lie 5.0 meV per spin above this order, with the structure held.", "Cooled in UppASD, the model ends in another collinear order, 0.01 meV per spin below this order. That gain is 0.4% of the cooled state's energy. In that state the Pu–Pu pairs at 6.84 Å that are parallel in this order have a mean cosine of −1.00.", "In a classical Monte Carlo (UppASD) the cooled state orders at 4.9 K, against 21 K in mean field. That state isn't the collinear order that was calculated, but is nearly level with it and has no net moment either. In one direction its order has next to no stiffness, since its layers or chains are hardly coupled or since couplings cancel, and a lone layer or chain of such spins never quite orders. So the Monte Carlo's figure is only an estimate: the temperature at which the order spreads across the finite sample that was simulated, or across one of its layers. Whether and where the real crystal orders would depend on its anisotropy and on quantum fluctuations, which are left out. The Curie–Weiss temperature is −18 K for these classical spins.", "The remaining notes are on the crystal's structure and ground state.", "The ground state's moments on plutonium are the spins alone, without the orbital moments that spin–orbit coupling brings. The real moments on plutonium, and their order, may be quite different, or they may vanish."]}, "run_times": {"this_property": ["r²SCAN+U single point, 12 runs (16 atoms, spin-polarised): from 24 s to 52 s (both of those: 30 k-points) on 4 vCPUs (Intel Xeon), summing to 8.2 min.", "r²SCAN+U single point, 4 runs (32 atoms, spin-polarised): from 36 s (18 k-points) to 61 s (24 k-points) on 16 vCPUs (Intel Xeon), summing to 3.1 min.", "UppASD, classical Heisenberg Monte Carlo temperature scan with the model's ground state (2 spins and 12 couplings per cell, supercells of some thousands of spins): 39 s on 16 vCPUs (AMD EPYC).", "Together these used 92 vCPU-minutes."]}}